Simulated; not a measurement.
{"formula": "La2Co3Ni", "space_group": "R-3m", "property": "magnetic ground state among collinear orders", "method": {"name": "r²SCAN", "program": "dft", "known_error": "On metals of V to Ni other than oxides and halides in our tests, it told rightly whether a magnet has a net moment or is an antiferromagnet in 82 of 96, made strong magnets' net moments 14% too large on average, and gave moments to 13 of 22 that have no magnetic order. Its competing phases and elements may have used any of our builds. Put on one zero, their energies agreed within 0.13 meV per atom in nine of ten, but about one magnetic run in fifty ended in another state."}, "notes": ["The moments are spins alone, and a site's is that within a sphere whose radius is about 0.4 of its atom's shortest bond.", "r²SCAN puts the magnetic metals Cr, Fe and Co too low in energy beside many of their compounds, so one that has been made can seem unstable, most of all where that element is among its competing phases.", "Plain r²SCAN's moments in the antiferromagnetic metals that we tested were about right where the measured ones are large, but 1 to 2 μB too high where those are about 2 μB or less. Plain r²SCAN also gives moments, small or large, to many metals that have no magnetic order."], "caution": "Some of these results are doubtful; see the notes after them.", "values": {"magnetic_order": "antiferromagnetic", "kind_of_order_is_decided_in_this_method": true, "net_moment_μB_per_formula_unit": 0.0, "site_moments_μB": {"La": [0.16, -0.16], "Co": [1.59, -1.59]}, "list_of_orders": [{"order": "the ground state's order (spins opposed in none of the Co–Co pairs at 2.49 Å, all at 4.94 Å and none at 4.98 Å)", "energy_meV_per_magnetic_atom": -35}, {"order": "parallel spins", "energy_meV_per_magnetic_atom": 0}, {"order": "spins opposed in 1/3 of the Co–Co pairs at 2.49 Å, 1/3 at 4.94 Å and 2/3 at 4.98 Å", "energy_meV_per_magnetic_atom": 119}, {"order": "spins opposed in 1/3 of the Co–Co pairs at 2.49 Å, 2/3 at 4.94 Å and 2/3 at 4.98 Å", "energy_meV_per_magnetic_atom": 121}]}, "structure": {"cell": {"a": 5.001, "c": 13.966}, "sites": [["La", "6c", 0, 0, 0.382], ["Co", "9d", 0.5, 0, 0.5], ["Ni", "3a", 0, 0, 0]], "relaxed_in": "r²SCAN", "starting_structure": "a guess, made by putting other elements into another crystal's structure, and relaxing or resizing it with learned potentials"}, "ground_state": {"method": "r²SCAN", "program": "dft", "energy_above_hull_meV_per_atom": 63}, "notes_on_the_results": {"notes": ["By their coarse meshes of k-points, the list's energies can be several meV off.", "Spins are parallel out to 4.33 Å, and opposed in all of the Co–Co pairs at 4.87 Å and in none at 5.00 Å. The spins form alternating (001) layers, 4.7 Å apart.", "This is the lowest state found from nine collinear starts. The list's distances and energies, per Co, are from rougher runs with fewer k-points, on the structure relaxed from parallel spins. With the two compared states relaxed and with the full k-points, this state lies 37 meV per Co below parallel spins. The list leaves out further states, from +210 up."]}}